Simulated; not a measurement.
{"formula": "Cs2Np2O7", "space_group": "Pbam", "property": "relaxed structure and formation energy", "method": {"name": "r²SCAN+U (U = 1 eV on Np)", "program": "dft", "known_error": "On 18 oxides and halides of Np and Pu in our tests, each left out of the fit of its elements' energies, it missed measured formation enthalpies by 0.04 eV per atom on average, but, partly against estimated enthalpies, it put some halides 0.05 to 0.27 too low."}, "notes": ["A learned potential took the relaxation's first steps, and DFT finished it. No distortion of lower symmetry was looked for, except any that an order of spins or orbitals brings, so the crystal may be unstable against one.", "The values with spin–orbit coupling rest on a further run, with no atom moved and the spins started along c. All the others leave it out.", "The hull is built from a list of measured and predicted phases of these elements, in the same method. Most of those were relaxed by a learned potential and then loosely by DFT, which in a few left the potential's cell as it was.", "The energies of the metals with a U, and of O₂, F₂ and Cl₂, each have a shift that is fitted to measured formation enthalpies.", "A label such as O1 counts that element's sites, in the structure's order.", "The formation energy is relative to bcc Cs, Np's fitted energy and O₂'s fitted energy.", "The moments on neptunium are the spins alone, without the orbital moment, which opposes the spin and is usually as large or larger. The real moments on neptunium, and their order, may be quite different, or they may vanish.", "Neptunium has no stable isotope, so this crystal is radioactive.", "Its gap is called direct or indirect in the zone of the magnetic cell, which is twice as large as the crystal's primitive cell and folds its bands.", "The formation energy isn't corrected for spin–orbit coupling.", "In our tests on NpO₂ and PuO₂, the gap in r²SCAN+U was 0.9 to 1.4 eV too narrow (against the measured gaps in McCleskey et al., J. Appl. Phys. 113, 013515, 2013).", "With spin–orbit coupling a gap in r²SCAN+U is usually too narrow, so it needn't be nearer the real one than the gap without.", "r²SCAN+U can choose the wrong magnetic order, or give one to a crystal that really has none."], "caution": "Some of these results are doubtful; see the notes after them.", "structure": {"cell": {"a": 7.08, "b": 14.184, "c": 4.229}, "sites": [["Cs", "4g", 0.1363, 0.1757, 0], ["Np", "4h", 0.2175, 0.4466, 0.5], ["O", "2b", 0, 0, 0.5], ["O", "4g", 0.2192, 0.4457, 0], ["O", "4h", 0.1118, 0.5732, 0.5], ["O", "4h", 0.2043, 0.8217, 0.5]], "relaxed_in": "r²SCAN+U (U = 1 eV on Np)", "before_relaxation": {"source": "a guess, made by putting other elements into another crystal's structure, and relaxing or resizing it with learned potentials", "space_group": "Pbam", "cell": {"a": 7.027, "b": 14.608, "c": 4.197}, "sites": [["Cs", "4g", 0.1411, 0.1735, 0], ["Np", "4h", 0.2176, 0.4467, 0.5], ["O", "2b", 0, 0, 0.5], ["O", "4g", 0.2215, 0.4468, 0], ["O", "4h", 0.1077, 0.5712, 0.5], ["O", "4h", 0.2071, 0.8235, 0.5]]}}, "values": {"formation_energy_eV_per_atom": -2.768, "energy_above_hull_meV_per_atom": 6, "band_gap_eV": 2.13, "gap_is_direct": false, "least_direct_gap_eV": 2.2, "density_g_per_cm3": 6.66, "volume_Å3_per_atom": 19.3, "magnetic_order": "antiferromagnetic", "kind_of_order_is_decided_in_this_method": true, "net_moment_μB_per_formula_unit": 0.0, "band_gap_with_spin_orbit_eV": 1.46, "dimensions_of_bonding": 3, "is_polar": false, "nearest_neighbours_Å": {"Np–O": 1.86, "Cs–O": 3.12}, "neighbours": {"Cs": "10 O at 3.12 to 3.42 Å [1 more O at 3.88 Å]", "Np": "6 O at 1.86 to 2.35 Å [NpO₆ octahedron, uneven bonds, angles 74 to 100°]", "O1": "2 Np at 2.14 Å (180° apart) and 4 Cs at 3.41 Å", "O2": "2 Np at 2.11 Å (179° apart) and 2 Cs at 3.42 Å", "O3": "2 Np at 1.95 and 2.35 Å (106° apart) and 2 Cs at 3.12 Å", "O4": "1 Np at 1.86 Å and 4 Cs (2 at 3.17 and 2 at 3.21 Å)"}, "shortest_distances_of_other_pairs_Å": {"Np–Np": 3.43}, "lowest_mixture_of_other_formulas": [{"formula": "CsNp2O6", "space_group": "C2/m", "share_of_atoms": 0.409, "formation_energy_eV_per_atom": -2.948, "structure_is_by_analogy": true}, {"formula": "Cs2NpO4", "space_group": "I4/mmm", "share_of_atoms": 0.318, "formation_energy_eV_per_atom": -2.649, "structure_is_from": "the Materials Project"}, {"formula": "CsNpO4", "space_group": "P2_1/c", "share_of_atoms": 0.273, "formation_energy_eV_per_atom": -2.544, "structure_is_by_analogy": true}], "energy_above_that_mixture_meV_per_atom": -26}, "notes_on_the_results": {"notes": ["Through its 6 O, Np shares an edge with 1 Np, and corners with 3 Np (Np–O–Np 179 to 180°). That count leaves out Cs.", "The crystal lies 6 meV per atom above another structure of this formula, one built by analogy with a form of Cs₂U₂O₇, in space group C2/m. That structure has a formation energy of −2.774 eV per atom and 19.4 Å³ per atom, and is listed with 11 atoms in its primitive cell. On its own mesh of k-points, that structure's gap is 1.8 eV in r²SCAN+U (a full calculation may find another magnetic order, and a gap that differs by about 1 eV).", "The relaxed crystal is itself among the listed phases, one built by analogy with a form of Rb₂W₂O₇.", "Occupations of the f shells' natural orbitals, out of 1 for each spin, with U = 1 eV on Np: Np, majority 1.00, 0.52, 0.32, 0.24, 0.15 × 2, 0.11 and minority 0.43, 0.22, 0.18, 0.13 × 2, 0.11, 0.00. These 5f orbitals are found without spin–orbit coupling, which would mix them, so the real states are combinations of them.", "The electrons with a U may settle in several states, and this is the lowest that a search found in this cell.", "Its band edges weren't searched for again with spin–orbit coupling, so its gap with that may be too wide."]}, "run_times": {"relaxation_and_ground_state": ["The learned potential PET-OMat, first guess at the structure, which DFT may not use (22 atoms): 10 s on 4 vCPUs (Intel Xeon).", "r²SCAN+U single point, 12 runs: from 39 s (22 atoms, 24 k-points, light settings) to 2.3 min (22 atoms, 24 k-points, spin-polarised, light settings) on 4 vCPUs (Intel Xeon), summing to 21 min.", "r²SCAN+U single point, 11 runs (spin-polarised): from 22 s (44 atoms, 12 k-points, light settings) to 1.9 min (22 atoms, 96 k-points) on 16 vCPUs, summing to 8.9 min.", "r²SCAN+U search for the lowest filling of the orbitals, 2 runs (spin-polarised, light settings): 38 s (22 atoms, 6 k-points) and 71 s (44 atoms, 4 k-points) on 4 vCPUs (Intel Xeon).", "r²SCAN+U relaxation (22 atoms, 24 k-points, spin-polarised, 8 steps): 2.3 min on 16 vCPUs (Intel Xeon).", "r²SCAN+U single point with band energies, 3 runs (44 atoms, spin-polarised): from 99 s (8 k-points, bands at 10 k-points) to 2.6 min (48 k-points, bands at 8 k-points) on 16 vCPUs (Intel Xeon), summing to 6.6 min.", "r²SCAN+U+SOC single point with band energies (44 atoms, 8 k-points, bands at 10 k-points): 17 min on 16 vCPUs (Intel Xeon).", "Together these used 11 vCPU-hours."]}}